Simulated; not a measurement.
{"formula": "Sc6PdGa3", "space_group": "P2_1/m", "property": "plasma frequency and Fermi velocity", "method": {"name": "r²SCAN", "program": "The DFT code and BoltzTraP2 26.3.1", "known_error": "In our tests on 28 metals, its plasma frequencies missed the measured ones by 13% in the median and were mostly too high, most of all in the magnets Fe and FeSn, at 1.7 and 2.6 times the measured."}, "notes": ["BoltzTraP2 interpolated the bands from 2944 irreducible k-points. The sums over the Fermi surface are at 300 K, without spin–orbit coupling. The plasma frequency is Drude's, unscreened. All electrons are taken to have one mean free path λ, which isn't calculated. Correlations that make electrons heavier are left out.", "These are the figures of the magnetic order that is given, and can change much with that order.", "The remaining notes are on the crystal's structure and ground state.", "r²SCAN can give a metal moments that are too large, or that the real one lacks, and can choose the wrong order."], "caution": "The crystal's structure or ground state is in some doubt; see the notes after the results.", "structure": {"cell": {"a": 8.423, "b": 4.741, "c": 10.332, "beta": 107.91}, "sites": [["Sc", "2e", 0.041, 0.25, 0.4115], ["Sc", "2e", 0.2568, 0.25, 0.9979], ["Sc", "2e", 0.3662, 0.25, 0.3323], ["Sc", "2e", 0.3992, 0.25, 0.6276], ["Sc", "2e", 0.6595, 0.25, 0.1894], ["Sc", "2e", 0.844, 0.25, 0.8263], ["Pd", "2e", 0.5537, 0.25, 0.9005], ["Ga", "2e", 0.1195, 0.25, 0.7117], ["Ga", "2e", 0.7184, 0.25, 0.5268], ["Ga", "2e", 0.9729, 0.25, 0.1175]], "relaxed_in": "r²SCAN", "starting_structure": "a calculated one from the Alexandria database"}, "values": {"plasma_frequency_eV": 1.67, "rms_fermi_velocity_1e5_m_per_s": 1.63, "resistivity_times_mean_free_path_1e-16_ohm_m2": 31.1, "lowest_plasma_frequency_eV": 1.49, "highest_plasma_frequency_eV": 1.96, "resistivity_times_mean_free_path_along_best_axis_1e-16_ohm_m2": 23.1, "resistivity_times_mean_free_path_along_worst_axis_1e-16_ohm_m2": 38.2, "spin_polarisation_of_current_percent": -5}, "ground_state": {"method": "r²SCAN", "program": "dft", "energy_above_hull_meV_per_atom": 101, "magnetic_order": "ferromagnetic", "kind_of_order_is_decided_in_this_method": false}, "notes_on_the_results": {"notes": ["The plasma frequency is 1.96 eV along b, 1.52 at 2° from c and 1.49 at 2° from the normal to the bc plane, with a root mean square of 1.67.", "The resistivity times λ is 23.1 × 10⁻¹⁶ Ω m² along b, 37.0 at 4° from c and 38.2 at 4° from the normal to the bc plane, with a harmonic mean of 31.1.", "The mean plasma frequency is 1.15 eV for the majority spin and 1.21 eV for the minority spin, which add in squares. In these sums the two spins have 0.41 and 0.38 states per eV and atom, with root-mean-square velocities of 1.55 and 1.71 × 10⁵ m/s. With one relaxation time, the current's spin polarisation is 5%, in favour of the minority spin.", "The remaining notes are on the crystal's structure and ground state.", "The magnetic order is undecided, since the lowest states are too close to rank with confidence."]}, "run_times": {"this_property": ["r²SCAN single point with band energies, 16 runs (20 atoms, 240 k-points, spin-polarised): from 63 s (bands at 63 k-points) to 3.1 min (bands at 155 k-points) on 16 vCPUs (Intel Xeon), summing to 37 min.", "BoltzTraP2, band interpolation and Boltzmann transport, 5 runs (20 atoms): from 5 s (22 bands, 63 irreducible k-points) to 48 s (23 bands, 2,944 irreducible k-points) on 4 vCPUs (Intel Xeon), summing to 72 s.", "Together these used 9.9 vCPU-hours."]}}